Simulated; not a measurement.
{"formula": "Sr3Fe2(SeO3)6", "space_group": "R-3c", "property": "electric field gradients and quadrupole couplings", "method": {"name": "r²SCAN+U (U = 2.5 eV on Fe)", "program": "dft", "known_error": "In our tests on 74 crystals, none a known magnet or with a U, 83 quadrupole couplings lay typically 10% from the measured ones, but small ones can be far off, and in four salts with nearly degenerate d orbitals Fe's Mössbauer splittings were mostly 1.6 to 3 times too large."}, "notes": ["The gradients are for atoms at rest. Vzz is the tensor's principal value of largest size. A coupling is the size of eQVzz/h, for the isotope's tabulated quadrupole moment Q (Stone, IAEA, INDC(NDS)-0833, 2021). A site's number counts its element's sites in the structure's order.", "The gradients are those of the magnetic state, whose order, uneven filling of the orbitals or slight distortion can give a site a gradient or an asymmetry that the structure's symmetry forbids. Where it makes a site's atoms differ, the largest is given. An NQR line leaves out the hyperfine field of that order, which would split it.", "The remaining notes are on the crystal's structure and ground state.", "In our tests on oxides, the gap in r²SCAN with a U missed measured ones by 0.5 eV on average, and was about as often too wide as too narrow.", "r²SCAN+U can choose the wrong magnetic order, or give one to a crystal that really has none."], "caution": "Some of these results are doubtful; see the notes after them.", "structure": {"cell": {"a": 8.823, "c": 39.382}, "sites": [["Sr", "18e", 0.4124, 0, 0.25], ["Fe", "6a", 0, 0, 0.25], ["Fe", "6b", 0, 0, 0], ["Se", "36f", 0.0019, 0.2859, 0.8043], ["O", "36f", 0.0386, 0.1973, 0.0313], ["O", "36f", 0.0619, 0.2379, 0.3882], ["O", "36f", 0.0968, 0.2141, 0.2194]], "relaxed_in": "r²SCAN+U (U = 2.5 eV on Fe)", "starting_structure": "a calculated one from the Materials Project"}, "values": {"sites": {"Sr": {"Vzz_1e21_V_per_m2": 5.13, "asymmetry": 0.96, "isotope": "87Sr", "quadrupole_coupling_size_MHz": 37.8, "highest_NQR_line_MHz": 5.81}, "Fe1": {"Vzz_1e21_V_per_m2": -1.78, "asymmetry": 0.0}, "Fe2": {"Vzz_1e21_V_per_m2": -0.32, "asymmetry": 0.0}, "Se": {"Vzz_1e21_V_per_m2": -36.0, "asymmetry": 0.15}, "O1": {"Vzz_1e21_V_per_m2": 13.4, "asymmetry": 0.16, "Vzz_axis": "at right angles to c (towards a neighbouring Se)", "isotope": "17O", "quadrupole_coupling_size_MHz": 8.3, "highest_NQR_line_MHz": 2.48}, "O2": {"Vzz_1e21_V_per_m2": 14.5, "asymmetry": 0.11, "Vzz_axis": "towards a neighbouring Se", "isotope": "17O", "quadrupole_coupling_size_MHz": 8.97, "highest_NQR_line_MHz": 2.68}, "O3": {"Vzz_1e21_V_per_m2": 13.4, "asymmetry": 0.42, "Vzz_axis": "towards a neighbouring Se", "isotope": "17O", "quadrupole_coupling_size_MHz": 8.31, "highest_NQR_line_MHz": 2.41}}}, "ground_state": {"method": "r²SCAN+U", "program": "dft", "energy_above_hull_meV_per_atom": 0, "magnetic_order": "ferrimagnetic"}, "notes_on_the_results": {"notes": ["By Löwdin's projections, O1's p orbital along the axis of Vzz holds 1.42 electrons, and the two across it 1.80 each on average; O2's p orbital along the axis of Vzz holds 1.38 electrons, and the two across it 1.78 each on average; O3's p orbital along the axis of Vzz holds 1.42 electrons, and the two across it 1.80 each on average. These counts move charge from anions to cations, so they compare only between sites with like neighbours, and to about 0.03 electron. In our tests such counts followed large changes of a gradient, but not always those of about 10%.", "Where the asymmetry is near 1, Vzz's sign and axis say little.", "The remaining notes are on the crystal's structure and ground state.", "Its opposed Fe moments are equal, as in an antiferromagnet, and it counts as ferrimagnetic only because no symmetry relates their sites."]}, "run_times": {"this_property": ["r²SCAN+U single point with electric field gradients (58 atoms, 64 k-points, spin-polarised): 85 s on 16 vCPUs (AMD EPYC).", "r²SCAN+U single point (58 atoms, 64 k-points, spin-polarised): 2.0 min on 16 vCPUs (AMD EPYC).", "Together these used 55 vCPU-minutes."]}}